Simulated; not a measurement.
{"formula": "C6H14Mo2N2O8S4Zn", "space_group": "P2_1", "property": "spin–orbit splittings at the band edges", "method": {"name": "r²SCAN with spin–orbit coupling", "program": "dft", "known_error": "In our tests on 11 semiconductors with no atom heavier than tellurium, r²SCAN's split-off energies were typically 5% under the measured ones (in Carrier and Wei, arXiv:cond-mat/0403409), while its gaps are usually too narrow, and its spin splittings have had only one test against measurement (Sakano et al., arXiv:1205.3005)."}, "notes": ["The bands, and so the gap, were made self-consistent with spin–orbit coupling, with no atom moved.", "Coordinates of k are in the reciprocal axes of the conventional cell.", "The remaining notes are on the crystal's structure and ground state.", "The gap in r²SCAN+rVV10 is typically 20 to 30% too narrow, by our tests."], "structure": {"cell": {"a": 8.618, "b": 10.259, "c": 9.826, "beta": 108.42}, "sites": [["N", "2a", 0.0172, 0.0015, 0.4853], ["N", "2a", 0.1753, 0.1599, 0.9953], ["H", "2a", 0.0536, 0.4534, 0.7378], ["H", "2a", 0.0796, 0.5645, 0.5354], ["H", "2a", 0.1168, 0.0576, 0.4901], ["H", "2a", 0.1002, 0.0822, 0.992], ["H", "2a", 0.136, 0.7604, 0.3052], ["H", "2a", 0.1632, 0.1853, 0.8916], ["H", "2a", 0.2389, 0.9083, 0.3682], ["H", "2a", 0.3372, 0.3313, 0.4799], ["H", "2a", 0.3439, 0.1351, 0.6538], ["H", "2a", 0.3774, 0.0305, 0.0257], ["H", "2a", 0.4152, 0.7116, 0.8959], ["H", "2a", 0.4296, 0.1261, 0.5328], ["H", "2a", 0.4429, 0.2395, 0.9313], ["H", "2a", 0.4774, 0.4202, 0.581], ["Zn", "2a", 0.4653, 0.8904, 0.6582], ["Mo", "2a", 0.0571, 0.8885, 0.6927], ["Mo", "2a", 0.1124, 0.3304, 0.1116], ["C", "2a", 0.0102, 0.4066, 0.6327], ["C", "2a", 0.1356, 0.3091, 0.6164], ["C", "2a", 0.1512, 0.8381, 0.384], ["C", "2a", 0.3466, 0.122, 0.0678], ["C", "2a", 0.3705, 0.1107, 0.2273], ["C", "2a", 0.4567, 0.2306, 0.045], ["O", "2a", 0, 0.3995, 0.9555], ["O", "2a", 0.135, 0.2925, 0.4867], ["O", "2a", 0.2192, 0.9809, 0.7826], ["O", "2a", 0.2265, 0.2484, 0.7198], ["O", "2a", 0.2855, 0.1907, 0.2737], ["O", "2a", 0.3899, 0.0748, 0.5977], ["O", "2a", 0.4547, 0.3493, 0.5085], ["O", "2a", 0.4738, 0.0341, 0.3021], ["S", "2a", 0.0799, 0.7015, 0.8297], ["S", "2a", 0.1633, 0.5019, 0.2749], ["S", "2a", 0.229, 0.7646, 0.5641], ["S", "2a", 0.3957, 0.3882, 0.1018]], "relaxed_in": "r²SCAN+rVV10", "starting_structure": "a measured one from the Crystallography Open Database"}, "values": {"r²SCAN_gap_without_the_coupling_eV": 2.72, "r²SCAN_gap_with_the_coupling_eV": 2.7, "valence_top_at": "near k = (0.17, 0, 0.33)", "conduction_bottom_at": "near k = (0.12, 0, −0.46)", "valence_spin_splitting_meV": 3, "valence_spin_splitting_coefficient_α_eV_Å": "under 0.05", "conduction_spin_splitting_meV": 22, "conduction_spin_splitting_coefficient_α_eV_Å": 0.13}, "ground_state": {"method": "r²SCAN+rVV10", "program": "dft", "energy_above_hull_meV_per_atom": 136, "magnetic_order": "none"}, "notes_on_the_results": {"notes": ["Without the coupling, neither edge is a threefold level that lies clear of the other bands, so no split-off energy is given.", "Spins at the valence edge: the band's two branches lie 2.8 meV apart. The edge lies 0.141 Å⁻¹ from the zone-boundary point k = (0, 0, 0.5), where time reversal makes them meet, and 1.4 meV higher than the band there. Near that point they have no splitting that is linear in k, or one with a coefficient under 0.05 eV Å. The fit gives about 0.018, which is too small to be resolved here.", "Spins at the conduction edge: the band's two branches lie 22 meV apart. The edge lies 0.108 Å⁻¹ from the zone-boundary point k = (0, 0, 0.5), where time reversal makes them meet, and 8.6 meV lower than the band there. Near that point they part by 2αk, with a linear coefficient α of 0.13 eV Å along [2 0 1] and next to nothing across it. The spins keep mostly to one axis, roughly along [1 0 1]. Their component along it makes up 98% of their squared length, with each direction of k weighted by its splitting squared. Rashba's pattern makes up 9% of the spins' squared length, with the same weights."]}, "run_times": {"this_property": ["r²SCAN single point, 2 runs (74 atoms): 13 s (16 k-points) and 31 s (48 k-points) on 16 vCPUs (AMD EPYC).", "r²SCAN single point with band energies, 2 runs (74 atoms, 16 k-points): 33 s (bands at 27 k-points) and 51 s (bands at 64 k-points) on 16 vCPUs (AMD EPYC).", "r²SCAN+SOC single point with band energies (74 atoms, 16 k-points, with a search for the band edges over many further k-points): 5.7 min on 16 vCPUs (AMD EPYC).", "Together these used 2.1 vCPU-hours."]}}